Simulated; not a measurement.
{"material": "Two layers of SnS₂, antiparallel, at +2% biaxial strain", "series": ["Two layers of SnS₂, antiparallel: the biaxial strain changes"], "method": "Plane-wave PAW DFT in VASP, with static nuclei and a dipole correction, for a free-standing stack. It's relaxed in r²SCAN+rVV10 at 380 eV and 12×12 k-points, and again in each of rev-vdW-DF2, optB86b-vdW and LDA, on that method's own lattice. The lattice is the lone layer's, with the stated strain (positive is tensile). HSE06-D3(BJ) gives single points on the r²SCAN+rVV10 structures, at 350 eV and 9×9 k-points. Levels are generalised Kohn–Sham ones, on the mesh and the lines of symmetry, or for HSE06 on its mesh and at the main method's edges and valleys. Spin–orbit coupling is left out unless it's named, and starts with spin were tried in r²SCAN+rVV10. Each layer's type of structure is assumed, and it may never have been made in that form. The whole upper layer is shifted along the cell's long diagonal, and at each shift only its mean place in the plane is held. Each stacking keeps its symmetry, which in the hollows is threefold. Barriers and stresses are read from a Fourier series through those energies and slopes. Real bilayers switch by moving their walls, so the barrier gives no coercive field. The FFT grids are set by hand, so that compared runs share them, and VASP warns wherever one is under its accurate size.", "definitions": "In the eclipsed stacking the facing anions lie over each other, and the hollow ones are a third and two thirds of the cell's long diagonal from it. A stacking's letters are its planes' sites from the bottom, with capitals for the anions and a space between layers. Two layers are parallel if the sites run the same way from the first plane of each to its second. The binding energy is against the layers alone on the same lattice, per area of one interface, and a spacing is between the facing planes of atoms. The potential's step is the electrostatic potential in the vacuum above less that below, and so is positive where the dipole points up. An electron's vacuum level is that much higher below than above. The polarisation is the dipole per area, which is ε₀ times the step. The moved electrons are those that cross the middle of a gap as the layers are put together.", "known_errors": ["Against measurements, r²SCAN+rVV10's mean absolute error, as a share of their mean, is 16% for the steps of BN's and four dichalcogenides' parallel stacks of 2 to 6 layers (chiefly Wang et al., arXiv:2108.07659, and Cao et al., arXiv:2407.20303; 14 values, mostly too low; 18% in changes between like cases, with 13 of 16 the right way; mark met); 2.8% for a BN bilayer's steps up to 1.7 GPa (arXiv:2609.30491; 5 values, mostly too high; 13% in changes between like cases, with 10 of 10 the right way; mark met); 6% for the splittings at K between the layers of WSe₂ (2 values; 36% in changes between like cases, with 1 of 1 the right way; mark met); 7% for bilayers' shear modes (10 values, mostly too low; 29% in changes between like cases, with 4 of 4 the right way; mark met); 6% for their breathing modes (7 values, mostly too low; 48% in changes between like cases, with 5 of 5 the right way; mark met); 51% for a shear wall's width in WS₂ (Weston et al., arXiv:1911.12664, who don't define it; 1 value, too high; mark missed); 0.3% for hexagonal layers' lattice constants, against their bulk crystals' (11 values, mostly too high; 2.2% in changes between like cases, with 53 of 53 the right way; mark met); 1.6% for the distances between layers' middles, against their bulk crystals' (13 values, mostly too high; 3.4% in changes between like cases, with 67 of 67 the right way; mark met). The marks are our own, and were set beforehand.", "Barriers and binding energies weren't checked against measurements. In an early sample of these bilayers, the bridge's energy differs from the RPA's by 6% (40 cases, and 30% at worst) in r²SCAN+rVV10, and by 77% (40 cases, mostly above, and 124% at worst) in HSE06-D3(BJ). Neither the RPA nor HSE06-D3(BJ) has its own spacings, on which that energy depends steeply.", "The LDA has no long-range dispersion. Its binding energies in an early sample of bilayers differ from r²SCAN+rVV10's by 34% (144 cases, mostly below, and 50% at worst).", "In an early sample, Quantum ESPRESSO differs from VASP by 7% (47 cases, mostly below, and at worst −9.9 against +1.9 mV) in the step, and 11% (56 cases, mostly below, and 18% at worst) in the bridge's energy. Each such percentage is the sum of the differences' sizes over the sum of the values'. A later case can differ by more than the sample's worst.", "A Janus layer's own step differs between the codes through Quantum ESPRESSO's potentials, which were made for PBE. In one MoSSe layer its step is 11% under VASP's with PseudoDojo's and 5% over with SG15's, while harder potentials move VASP's by under 2%.", "Band edges and gaps weren't checked against measurements. These methods' gaps, HSE06's included, are usually under a free layer's quasiparticle gap."], "layers_from_the_bottom": [{"layer": "SnS₂", "structure": "octahedral (T)", "r²SCAN+rVV10": {"own_lattice_constant_A": 3.655, "strain_percent": 2.0, "size_of_its_own_step_V": 0.0}}], "symmetry": "The two hollow stackings are each other's mirror images, with the same energy and opposite dipoles. So only the first is listed, and the bridge and the eclipsed stacking have no vertical dipole.", "lattice_constant_A": {"r²SCAN+rVV10": 3.728, "rev-vdW-DF2": 3.75, "optB86b-vdW": 3.743, "LDA": 3.692}, "binding_energy_in_the_lower_hollow_meV_per_A2": {"r²SCAN+rVV10": 15.24, "LDA": 11.43}, "stackings": {"first hollow": {"sites": "AbC AcB", "spacing_A": {"r²SCAN+rVV10": 3.025, "rev-vdW-DF2": 2.878, "optB86b-vdW": 2.892, "LDA": 2.711}, "potential's_step_mV": {"r²SCAN+rVV10": 11.3, "rev-vdW-DF2": 27.4, "optB86b-vdW": 25.1, "LDA": 39.7, "HSE06-D3(BJ)": 8.8}, "upward_force_left_on_the_upper_layer_eV_per_A_per_cell": {"HSE06-D3(BJ)": -0.079}, "electrons_moved_up_1e12_per_cm2": {"r²SCAN+rVV10": [-0.44]}, "rise_of_the_mean_potential_at_the_atoms_between_the_layers_mV": {"r²SCAN+rVV10": 11.4, "rev-vdW-DF2": 27.4, "rev-vdW-DF2 with spin–orbit coupling": 27.6, "optB86b-vdW": 25.1, "LDA": 40.0, "HSE06": 8.1}, "shear_mode_of_rigid_layers_per_cm": {"r²SCAN+rVV10": 19.8, "rev-vdW-DF2": 21.8, "optB86b-vdW": 21.6, "LDA": 24.7}, "breathing_mode_of_rigid_layers_per_cm": {"r²SCAN+rVV10": 32.0, "rev-vdW-DF2": 33.0, "optB86b-vdW": 32.8, "LDA": 35.6}, "gap_eV": {"r²SCAN+rVV10": 1.774, "rev-vdW-DF2": 1.279, "rev-vdW-DF2 with spin–orbit coupling": 1.273, "optB86b-vdW": 1.32, "LDA": 1.215, "HSE06": 2.353}, "valence_and_conduction_edges_against_the_vacuum_above_eV": {"r²SCAN+rVV10": [-7.129, -5.356], "rev-vdW-DF2": [-6.909, -5.63], "rev-vdW-DF2 with spin–orbit coupling": [-6.9, -5.626], "optB86b-vdW": [-6.886, -5.566], "LDA": [-6.802, -5.587], "HSE06": [-7.488, -5.135]}, "their_places": {"r²SCAN+rVV10": ["0.48 of the way from Γ to K, with 48% and 52% on the layers from the bottom", "M, with 37% and 63% on the layers from the bottom"], "rev-vdW-DF2 with spin–orbit coupling": ["0.43 of the way from Γ to K, with 50% and 50% on the layers from the bottom", "M, with 33% and 67% on the layers from the bottom"], "HSE06": ["0.48 of the way from Γ to K, with 48% and 52% on the layers from the bottom", "M, with 40% and 60% on the layers from the bottom"]}}, "bridge": {"sites": "midway between the hollows", "energy_over_the_first_hollow_meV_per_cell": {"r²SCAN+rVV10": 18.7, "LDA": 26.38, "HSE06-D3(BJ)": 27.33}, "spacing_A": {"r²SCAN+rVV10": 3.172, "LDA": 2.898}, "upward_force_left_on_the_upper_layer_eV_per_A_per_cell": {"HSE06-D3(BJ)": -0.075}}, "eclipsed": {"sites": "AbC CbA", "energy_over_the_first_hollow_meV_per_cell": {"r²SCAN+rVV10": 80.97, "optB86b-vdW": 93.08, "LDA": 91.23, "HSE06-D3(BJ)": 120.43}, "spacing_A": {"r²SCAN+rVV10": 3.811, "rev-vdW-DF2": 3.726, "optB86b-vdW": 3.702, "LDA": 3.675}, "upward_force_left_on_the_upper_layer_eV_per_A_per_cell": {"HSE06-D3(BJ)": -0.061}}}, "sliding_between_the_hollows": {"change_in_the_step_from_the_first_to_the_second_mV": {"r²SCAN+rVV10": -22.6, "rev-vdW-DF2": -54.8, "optB86b-vdW": -50.2, "LDA": -79.5, "HSE06-D3(BJ)": -17.6}, "half_the_change_in_polarisation_pC_per_m": {"r²SCAN+rVV10": 0.1, "rev-vdW-DF2": 0.243, "optB86b-vdW": 0.222, "LDA": 0.352, "HSE06-D3(BJ)": 0.078}, "methods_agree_on_that_change's_sign": "yes", "barrier_from_the_lower_hollow_meV_per_cell": {"r²SCAN+rVV10": 18.7, "LDA": 26.38}, "barrier_from_the_lower_hollow_meV_per_A2": {"r²SCAN+rVV10": 1.554, "LDA": 2.236}, "largest_shear_stress_out_of_the_lower_hollow_MPa": {"r²SCAN+rVV10": 369.0, "optB86b-vdW": 424.0, "LDA": 539.0}}, "lone_wall_between_opposite_domains": {"model": "These are worked out from each method's sliding curve and the layer's stiffness, by the continuum Frenkel–Kontorova model of two flat sheets that share the strain, and not from a cell with a wall in it. A shear wall runs along the slip, and a tensile one across it. The width is the slip over its steepest gradient.", "layer's_C11_and_C12_N_per_m": {"r²SCAN+rVV10": [69.7, 16.1], "rev-vdW-DF2": [61.3, 13.4], "optB86b-vdW": [62.4, 13.7], "LDA": [65.1, 13.5]}, "shear_wall's_energy_eV_per_nm": {"r²SCAN+rVV10": 0.735, "rev-vdW-DF2": 0.76, "optB86b-vdW": 0.758, "LDA": 0.862}, "shear_wall's_width_nm": {"r²SCAN+rVV10": 3.53, "rev-vdW-DF2": 3.09, "optB86b-vdW": 3.13, "LDA": 2.86}, "tensile_wall's_energy_eV_per_nm": {"r²SCAN+rVV10": 1.185, "rev-vdW-DF2": 1.215, "optB86b-vdW": 1.213, "LDA": 1.369}, "tensile_wall's_width_nm": {"r²SCAN+rVV10": 5.69, "rev-vdW-DF2": 4.94, "optB86b-vdW": 5.02, "LDA": 4.54}}, "r²SCAN+rVV10_along_the_long_diagonal": {"shift_from_the_eclipsed_stacking_A": [0.0, 1.076, 2.153, 2.691, 3.229], "energy_meV_per_cell": [80.97, 53.71, 0.0, 10.77, 18.7], "spacing_A": [3.811, 3.493, 3.025, 3.101, 3.172], "potential's_step_mV": [0.0, 0.8, 11.3, 7.0, 0.0]}, "r²SCAN+rVV10_structure_in_the_first_hollow": {"cell_A": [[3.2288, -1.8641, 0.0], [3.2288, 1.8641, 0.0], [0.0, 0.0, 23.0]], "fractional_positions": {"S": "0.0000 0.0000 0.3088; 0.6667 0.6667 0.4343; 0.0000 0.0000 0.5658; 0.3333 0.3333 0.6911", "Sn": "0.3333 0.3333 0.3715; 0.6667 0.6667 0.6285"}}, "run_times": ["r²SCAN+rVV10 relaxation in VASP, 8 runs (3 to 6 atoms): 62 to 234 s each on 8 vCPUs (AMD EPYC, Intel Xeon).", "r²SCAN+rVV10 relaxation in VASP, 4 runs (6 atoms): 276 to 414 s each on 16 vCPUs (AMD EPYC, Intel Xeon).", "r²SCAN+rVV10 single point and bands in VASP (6 atoms): 215 s on 16 vCPUs (AMD EPYC).", "r²SCAN+rVV10 single points in VASP (6 atoms): 524 s on 8 vCPUs (AMD EPYC).", "rev-vdW-DF2 relaxation in VASP, 10 runs (3 to 6 atoms): 44 to 426 s each on 8 vCPUs (AMD EPYC, Intel Xeon).", "rev-vdW-DF2 single point and bands in VASP (6 atoms): 80 s on 8 vCPUs (AMD EPYC).", "rev-vdW-DF2 single point and bands with spin–orbit coupling in VASP (6 atoms): 261 s on 16 vCPUs (Intel Xeon).", "rev-vdW-DF2 single points in VASP (6 atoms): 194 s on 8 vCPUs (Intel Xeon).", "optB86b-vdW relaxation in VASP, 10 runs (3 to 6 atoms): 48 to 299 s each on 8 vCPUs (AMD EPYC, Intel Xeon).", "optB86b-vdW single point and bands in VASP (6 atoms): 242 s on 8 vCPUs (AMD EPYC).", "optB86b-vdW single points in VASP (6 atoms): 256 s on 8 vCPUs (AMD EPYC).", "LDA relaxation in VASP, 10 runs (3 to 6 atoms): 14 to 274 s each on 8 vCPUs (AMD EPYC, Intel Xeon).", "LDA single point and bands in VASP (6 atoms): 104 s on 8 vCPUs (AMD EPYC).", "LDA single points in VASP (6 atoms): 181 s on 8 vCPUs (AMD EPYC).", "HSE06-D3(BJ) single point in VASP, 3 runs (6 atoms): 606 to 1,747 s each on 32 vCPUs (AMD EPYC, Intel Xeon).", "r²SCAN+rVV10 single points with spin in VASP (6 atoms): 346 s on 8 vCPUs (AMD EPYC).", "r²SCAN+rVV10 single points of the layers, together and alone, in VASP (6 atoms): 237 s on 8 vCPUs (AMD EPYC)."]}